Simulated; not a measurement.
{"formula": "RbAuF4", "space_group": "I4/mcm", "property": "large polarons", "method": {"name": "r²SCAN, by Fröhlich's model and Feynman's solution of it, from the band masses, the Born charges and the vibrations at Γ", "program": "dft", "known_error": "In our tests on six simple semiconductors and halides, the electrons' coupling lay within 20% of the value that follows from measurements in five (listed by Devreese, arXiv:cond-mat/0004497) and was half of it in CuCl (whose measured phonon we took from memory), and holes, edges of d or f bands and compounds of Pb, Bi or Po weren't tested."}, "notes": ["Spin–orbit coupling is left out. Where an edge is made of the levels of Au, other than s levels, it can change that carrier's mass severalfold, and the other values change with the mass.", "Masses are in electron masses, at the polar phonons' energy from each band edge, and α is the Fröhlich coupling. The model leaves out short-range forces, which can trap a carrier whatever its α.", "Here k is in the reciprocal vectors of the cell that is given.", "The remaining notes are on the crystal's structure and ground state.", "In our tests on compounds of Rh, Ir, Pd, Pt or Au with oxygen or a halogen, the gap in r²SCAN was typically 30 to 50% narrower than HSE06's, which may itself be too wide.", "With spin–orbit coupling a gap in r²SCAN is usually too narrow, so it needn't be nearer the real one than the gap without."], "caution": "Some of these results are doubtful; see the notes after them.", "values": {"electron_frohlich_coupling": 11.8, "electron_polaron_binding_meV": null, "electron_polaron_mass_m_e": null, "hole_frohlich_coupling": null, "hole_polaron_binding_meV": null, "hole_polaron_mass_m_e": null, "mean_longitudinal_polar_phonon_meV": 21}, "structure": {"cell": {"a": 6.169, "c": 11.95}, "sites": [["Rb", "4a", 0, 0, 0.25], ["Au", "4d", 0, 0.5, 0], ["F", "16l", 0.1577, 0.6577, 0.1135]], "relaxed_in": "r²SCAN", "starting_structure": "a measured one from the Crystallography Open Database"}, "ground_state": {"method": "r²SCAN", "program": "dft", "energy_above_hull_meV_per_atom": 0, "magnetic_order": "none"}, "notes_on_the_results": {"notes": ["ε∞ is 2.24 and ε₀ is 4.25, and 1/ε∞ − 1/ε₀, as a mean over directions, is 0.211. The longitudinal polar modes that screen most lie between 7 and 77 meV. One mean stands for them only roughly.", "Electrons, at the zone-boundary point k = (0.5, 0.5, 0): the conductivity mass is 3.6, and α uses ⟨√m⟩² = 4.0. Summed over the polar modes, α is 11.76, and with a mean phonon of 21 meV the length √(ħ/2mω) is 6.8 Å. The polaron is bound by 367 meV, and its mass is 1300. By direction and band, the masses run from about 2.0 to 6.8 or more, so one mass stands for them only roughly. The polaron's binding and mass count as no value, since so strongly coupled a carrier may well trap itself and hop, which a large polaron's model doesn't describe.", "Holes, at the zone-boundary point k = (0, 0, 1): the conductivity mass is 4.1, and α uses ⟨√m⟩² = 4.1. Summed over the polar modes, α is 11.73, and with a mean phonon of 21 meV the length √(ħ/2mω) is 6.6 Å. The polaron is bound by 373 meV, and its mass is 1100. The polaron's binding and mass are unsure, since so strongly coupled a carrier may well trap itself and hop, which a large polaron's model doesn't describe. None of these numbers for the holes counts as a value, since in r²SCAN another valley at a point near k = (0.5, 0.5, 0), or a flat stretch of the band, lies within 0.05 eV of their edge, and the model leaves that out."]}, "run_times": {"this_property": ["r²SCAN DFPT Γ-point phonons, permittivity and Born charges with their ground state (12 atoms, 36 k-points, further k-points of its own for the field's response): 21 s on 16 vCPUs (AMD EPYC).", "r²SCAN single point with band energies, 5 runs (12 atoms, 36 k-points): from 6 s (bands at 1 k-point) to 11 s (bands at 49 k-points) on 4 vCPUs (AMD EPYC), summing to 43 s.", "Together these used 8.5 vCPU-minutes."]}}